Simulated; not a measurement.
{"formula": "Ge(SO4)2", "space_group": "C2/m", "property": "relaxed structure and formation energy", "method": {"name": "r²SCAN+rVV10", "program": "dft", "known_error": "On crystals of molecules or chains in our tests, it missed measured formation enthalpies by 0.07 eV per atom and volumes by 3% on average. Its competing phases and elements may have used any of our builds. Put on one zero, their energies agreed within 0.13 meV per atom in nine of ten, but about one magnetic run in fifty ended in another state."}, "notes": ["DFT took every step of the relaxation. No distortion of lower symmetry was looked for, except any that an order of spins or orbitals brings, so the crystal may be unstable against one.", "The hull is built from a list of measured and predicted phases of these elements, in the same method. Most of those were relaxed by a learned potential and then loosely by DFT, which in a few left the potential's cell as it was.", "A label such as O1 counts that element's sites, in the structure's order.", "The gap in r²SCAN+rVV10 is typically 20 to 30% too narrow, by our tests."], "caution": "Some of these results are doubtful; see the notes after them.", "structure": {"cell": {"a": 9.197, "b": 6.678, "c": 4.444, "beta": 97.74}, "sites": [["Ge", "2a", 0, 0, 0], ["S", "4i", 0.1951, 0, 0.6543], ["O", "4i", 0.1628, 0, 0.3153], ["O", "4i", 0.3483, 0, 0.7441], ["O", "8j", 0.1105, 0.1731, 0.7811]], "relaxed_in": "r²SCAN+rVV10", "before_relaxation": {"source": "a calculated one from the Alexandria database", "space_group": "C2/m", "cell": {"a": 9.775, "b": 7.547, "c": 4.503, "beta": 97.11}, "sites": [["Ge", "2a", 0, 0, 0], ["S", "4i", 0.1866, 0, 0.6526], ["O", "4i", 0.1563, 0, 0.3166], ["O", "4i", 0.3312, 0, 0.7399], ["O", "8j", 0.1062, 0.1553, 0.7815]]}}, "values": {"formation_energy_eV_per_atom": -1.35, "energy_above_hull_meV_per_atom": 91, "cohesive_energy_eV_per_atom": 4.35, "band_gap_eV": 4.46, "gap_is_direct": false, "least_direct_gap_eV": 4.56, "density_g_per_cm3": 3.25, "volume_Å3_per_atom": 12.29, "magnetic_order": "none", "dimensions_of_bonding": 1, "is_polar": false, "nearest_neighbours_Å": {"S–O": 1.41, "Ge–O": 1.89}, "neighbours": {"Ge": "6 O (4 at 1.89 and 2 at 1.91 Å) [GeO₆ octahedron, angles 75 to 105°]", "S": "4 O (1 at 1.41, 1 at 1.50 and 2 at 1.54 Å)", "O1": "1 S at 1.50 Å and 1 Ge at 1.91 Å (S–O–Ge 140°)", "O2": "1 S at 1.41 Å", "O3": "1 S at 1.54 Å and 1 Ge at 1.89 Å (S–O–Ge 94°)"}, "lowest_mixture_of_other_formulas": [{"formula": "SO3", "space_group": "P2_1/c", "share_of_atoms": 0.727, "formation_energy_eV_per_atom": -1.164, "structure_is_from": "the Materials Project"}, {"formula": "GeO2", "space_group": "P4_2/mnm", "share_of_atoms": 0.273, "formation_energy_eV_per_atom": -1.903, "structure_is_from": "the Materials Project"}], "energy_above_that_mixture_meV_per_atom": 16, "lower_form_from_a_second_start": {"space_group": "C2/m", "cell": {"a": 11.87, "b": 5.433, "c": 4.433, "beta": 92.72}, "sites": [["Ge", "2a", 0, 0, 0], ["S", "4i", 0.1495, 0, 0.6182], ["O", "4i", 0.1256, 0, 0.2854], ["O", "4i", 0.2672, 0, 0.6846], ["O", "8j", 0.0846, 0.2128, 0.7614]]}}, "measured": ["Measured on Ge(SO4)2 (phase not stated): density 3.92 g/cm³."], "notes_on_the_results": {"notes": ["Through its 6 O, Ge shares edges with 2 S, and corners with 2 S. Through its 4 O, S shares an edge with 1 Ge, and a corner with 1 Ge.", "The strongest bonds, judged by their lengths, form chains, and the shortest contact between those is O–O at 3.02 Å.", "Started from a learned potential's guess instead, DFT relaxes the crystal into another form, with space group C2/m and 12.98 Å³ per atom, which is 3 meV per atom lower.", "Neighbours in that form: Ge has 6 O (4 at 1.89 and 2 at 1.91 Å) [GeO₆ octahedron, angles 76 to 104°]. S has 4 O (1 at 1.41, 1 at 1.49 and 2 at 1.54 Å). O1 has 1 S at 1.49 Å and 1 Ge at 1.91 Å (S–O–Ge 140°). O2 has 1 S at 1.41 Å. O3 has 1 S at 1.54 Å and 1 Ge at 1.89 Å (S–O–Ge 93°).", "In that form the strongest bonds, judged by their lengths, form chains, and the shortest contact between those is O–O at 3.00 Å.", "The other values and the later notes are of the crystal, and not of that form.", "The formation energy is relative to diamond Ge, orthorhombic S₈ and O₂ molecules.", "The crystal lies 91 meV per atom above another structure of this formula, one from our own calculations in space group P-3, whose strongest bonds, judged by their lengths, form layers. That structure has a formation energy of −1.441 eV per atom and 11.5 Å³ per atom, and is listed with 11 atoms in its primitive cell. On its own mesh of k-points, that structure's gap is 4.7 eV in r²SCAN+rVV10.", "No moments survive from a start with parallel spins.", "The band gap is indirect, from the zone-boundary point k = (0, 0, 0.5) to Γ. The least direct gap lies at Γ. Here k is in the reciprocal axes of the conventional cell."]}, "run_times": {"relaxation_and_ground_state": ["The learned potential PET-MAD, first guess at the structure, which DFT may not use (11 atoms): 15 s on 4 vCPUs (Intel Xeon).", "r²SCAN+rVV10 single point, 2 runs (11 atoms, spin-polarised): 10 s (64 k-points) and 11 s (60 k-points) on 4 vCPUs (AMD EPYC).", "r²SCAN+rVV10 relaxation, 4 runs (11 atoms): from 7 s (280 k-points, 2 steps) to 11 s (64 k-points, 11 steps) on 16 vCPUs, summing to 37 s.", "r²SCAN+rVV10 relaxation, 2 runs (11 atoms): 9 s (50 k-points, 5 steps) and 11 s (45 k-points, 8 steps) on 4 vCPUs (AMD EPYC).", "r²SCAN+rVV10 single point with band energies (11 atoms, 64 k-points, bands at 132 k-points): 6 s on 16 vCPUs (AMD EPYC).", "r²SCAN+rVV10 single point with band energies (11 atoms, 64 k-points, bands at 19 k-points): 7 s on 4 vCPUs (AMD EPYC).", "Together these used 16 vCPU-minutes."]}}